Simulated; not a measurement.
{"formula": "Zr4CoSi", "space_group": "I422", "property": "Bader charges", "method": {"name": "r²SCAN, with Bader's analysis of the density", "program": "our DFT code", "known_error": "In our tests on over 100 crystals, our DFT code's and VASP's mean charges of an element differed by 0.01 e in the median, and by about 0.3 e at most, in perchlorates, where our DFT code's match a calculation with all the electrons."}, "notes": ["A Bader charge is not an oxidation state: in a salt it's usually smaller, and in an alloy it also counts how the atoms share the space.", "Our own script averages the atoms' charges, and gives any maximum of the density on a bond between two like atoms of a non-metal or metalloid to those atoms.", "Electrons between the atoms, as in an electride, count as an atom's unless the density has a maximum there.", "The remaining notes are on the crystal's structure and ground state.", "r²SCAN puts the magnetic metals Cr, Fe and Co too low in energy beside many of their compounds, so one that has been made can seem unstable, most of all where that element is among its competing phases.", "r²SCAN can give a metal moments that are too large, or that the real one lacks, and can choose the wrong order."], "values": {"mean_charges_e": {"Zr": 0.82, "Co": -1.42, "Si": -1.87}, "mean_basin_volumes_Å3": {"Zr": 18.3, "Co": 19.1, "Si": 22.1}}, "structure": {"cell": {"a": 6.491, "c": 5.424}, "sites": [["Zr", "8j", 0.1626, 0.6626, 0.25], ["Co", "2a", 0, 0, 0], ["Si", "2b", 0, 0, 0.5]], "relaxed_in": "r²SCAN", "starting_structure": "a calculated one from the Alexandria database"}, "ground_state": {"method": "r²SCAN", "program": "our DFT code", "energy_above_hull_meV_per_atom": 57, "magnetic_order": "antiferromagnetic"}, "run_times": {"this_property": ["Our DFT code, r²SCAN single point with Bader charges (24 atoms, 192 k-points, spin-polarised): 47 s on 16 vCPUs (AMD EPYC)."]}}